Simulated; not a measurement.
{"formula": "Ba4Lu6O13", "space_group": "Iba2", "property": "spin–orbit splittings at the band edges", "method": {"name": "r²SCAN with spin–orbit coupling", "program": "dft", "known_error": "In our tests on 11 semiconductors with no atom heavier than tellurium, r²SCAN's split-off energies were typically 5% under the measured ones (in Carrier and Wei, arXiv:cond-mat/0403409), while its gaps are usually too narrow, and its spin splittings have had only one test against measurement (Sakano et al., arXiv:1205.3005)."}, "notes": ["The bands, and so the gap, were made self-consistent with spin–orbit coupling, with no atom moved.", "r²SCAN puts lutetium's filled 4f level too high, so it may form the valence top here or mix into it, where a real crystal's doesn't.", "Coordinates of k are in the reciprocal axes of the conventional cell.", "The remaining notes are on the crystal's structure and ground state.", "The gap in r²SCAN is typically 20 to 30% too narrow, by our tests."], "structure": {"cell": {"a": 12.184, "b": 20.907, "c": 5.982}, "sites": [["Ba", "8c", 0.1202, 0.3337, 0], ["Ba", "8c", 0.1423, 0.1584, 0.0056], ["Lu", "8c", 0.1036, 0.4502, 0.5117], ["Lu", "8c", 0.1233, 0.2419, 0.5012], ["Lu", "8c", 0.129, 0.0351, 0.5758], ["O", "4a", 0, 0, 0.3146], ["O", "8c", 0.0037, 0.2351, 0.7591], ["O", "8c", 0.0671, 0.4507, 0.8644], ["O", "8c", 0.1162, 0.3512, 0.4814], ["O", "8c", 0.1442, 0.1307, 0.5038], ["O", "8c", 0.2267, 0.0315, 0.8869], ["O", "8c", 0.2495, 0.2534, 0.7513]], "relaxed_in": "r²SCAN", "starting_structure": "a calculated one from the Materials Project"}, "values": {"r²SCAN_gap_without_the_coupling_eV": 2.56, "r²SCAN_gap_with_the_coupling_eV": 2.39, "valence_top_at": "near k = (0.04, 0.96, 0)", "conduction_bottom_at": "Γ", "valence_spin_splitting_meV": 7, "valence_spin_splitting_coefficient_α_eV_Å": 0.17, "conduction_spin_splitting_meV": 0, "conduction_spin_splitting_coefficient_α_eV_Å": "under 0.05"}, "ground_state": {"method": "r²SCAN", "program": "dft", "energy_above_hull_meV_per_atom": 64, "magnetic_order": "none"}, "notes_on_the_results": {"notes": ["Without the coupling, neither edge is a threefold level that lies clear of the other bands, so no split-off energy is given.", "Spins at the valence edge: the band's two branches lie 7.3 meV apart. The edge lies 0.025 Å⁻¹ from the zone-boundary point k = (0, 1, 0), where time reversal makes them meet, and 1.7 meV higher than the band there. Near that point they part by 2αk, with a linear coefficient α of 0.17 eV Å along [1 0 0] and next to nothing across it. The spins keep mostly to one axis, along [0 1 0]. Their component along it makes up 100% of their squared length, with each direction of k weighted by its splitting squared. Rashba's pattern makes up 50% of the spins' squared length, with the same weights.", "Spins at the conduction edge: the band's two branches lie within 1 meV of each other. Near Γ they have no splitting that is linear in k, or one with a coefficient under 0.05 eV Å. The fit gives about 0.008, which is too small to be resolved here.", "The remaining notes are on the crystal's structure and ground state.", "The crystal's relaxation began in space group P1 with 46 atoms in the primitive cell, and ended within 0.03 Å of the higher symmetry of space group Iba2."]}, "run_times": {"this_property": ["r²SCAN+SOC single point with band energies (46 atoms, 16 k-points, with a search for the band edges over many further k-points): 12 min on 16 vCPUs (AMD EPYC)."]}}